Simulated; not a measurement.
{"material": "amorphous Ta₀.₆Si₀.₄O₂.₃ on monolayer MoTe₂", "family": "amorphous insulators on monolayer channels", "design": {"channel": "MoTe2", "host": "Ta", "guest": "Si", "share": 0.4, "nitrogen": 0}, "what": "one periodic stack of amorphous Ta₀.₆Si₀.₄O₂.₃ and monolayer MoTe₂, with two interfaces", "formula": "Mo12Ta26H8O103Si17Te24", "method": "A stack is periodic, with one perfect trigonal prismatic sheet of 12 formula units between the two faces of a film of the insulator. The film was melted and quenched alone by the learned potential PET-MAD, with every mass set to 25 u, and four hydrogens on each face, which extra anions balance (two H₂O in an oxide). Restraints kept it within 21 Å, the anions apart, and each hydrogen on an anion near its face. That potential, with D3's dispersion, laid the sheet on the film and set the stack's height. Then r²SCAN+rVV10 relaxed its atoms for up to about eight steps at Γ, and r²SCAN at one other k-point lined up the sheet and the film's middle by the potentials at their atoms. The insulator's edges are medians over 6 cells of the glass alone, which PET-MAD quenched and r²SCAN relaxed. They are from PBE0 with 1/ε∞ of exact exchange, in one snapshot of PET-MAD's zero-point and 300 K vibrations. The sheet is cut from the 2H crystal, as r²SCAN+rVV10 relaxes that. Its edges are the free sheet's in HSE06, each moved as spin–orbit coupling moves r²SCAN's. The code is our DFT code, but for the crystal, the spin–orbit shifts and the glass's ε∞, which are VASP's.", "check_against_measurements": {"summary": "This method failed its check, against 20 barriers for holes by photoemission on MoS₂ and WS₂ of one or more layers. A change of insulator was 1.31 eV off (root mean square), where 0.5 was allowed and predicting no change gives 1.28. The values were 1.0 eV off, and the worst, one each of TiO₂ and ZnO, 2.5 eV. Three changes of channel on silica were 0.95 eV off, against 0.57. Six conduction edges by internal photoemission were from 0.4 eV too low to 1.4 eV too high. These figures are from before hydrogen was tethered to the anions in the melt. The channel's gap, which the barrier for electrons subtracts, is unchecked, as are the density, the permittivity and the bonds.", "properties": {}}, "caveats": ["The barriers rest on the dipoles of the film's faces, which the potential and the assumed amount of hydrogen set, and the standard errors leave that out. The potential feels no long-range field, and nothing keeps a film unpolarised. So a stack's barriers are for the film's middle, between faces whose own can differ by 2 eV. An insulator that is grown on a sheet may meet it quite differently, and its screening of the sheet's gap isn't included.", "A stack has a gap if r²SCAN gives it over 0.3 eV at its one k-point. The others are averaged in, and the mean is unsound if they are the majority.", "By our own rule, a cell is partly crystallised if its cations' strongest Bragg peak is over half a perfect crystal's. Glassy ones have 0.15 to 0.4 of it, and some lie between.", "The hybrid's gaps of these glasses can miss those of real films by about 2 eV either way. Silica's is 9.9 eV against a measured 8.9 (Afanas'ev and Stesmans, 2000).", "The quick quench leaves defects in some films, such as molecules of water, or silicon with under four anions."], "this_stack": {"electron_barrier_ev": 0.665, "hole_barrier_ev": 4.342, "r2scan_gap_at_one_k_point_ev": 1.127}, "mean_of_all_stacks": {"electron_barrier_ev": 0.659, "hole_barrier_ev": 4.347, "percent_with_a_gap": 93.75}, "partly_crystallised": false, "strongest_bragg_peak_of_the_cations": 0.194, "closest_pair_across_without_hydrogen": {"atoms": "Te–O", "angstrom": 3.01}, "hydrogens_on_no_anion": 0, "oxygens_with_two_or_more_hydrogens": 0, "silicons_with_under_four_anions": 0, "quench_ps": 13.8, "structure_from_learned_potential": {"lattice_angstrom": [[12.271, 0.0, 0.0], [-6.135, 10.627, 0.0], [0.0, 0.0, 27.395]], "sites_fractional": [["Mo", 0.1747, 0.645, 0.0627], ["Te", 0.8418, 0.3096, 0.9994], ["Te", 0.8412, 0.3137, 0.1299], ["Mo", 0.3415, 0.9793, 0.063], ["Te", 0.0073, 0.6444, 0.9971], ["Te", 0.0079, 0.6453, 0.1269], ["Mo", 0.1751, 0.1465, 0.0634], ["Te", 0.8394, 0.8121, 0.9977], ["Te", 0.8417, 0.812, 0.129], ["Mo", 0.3408, 0.479, 0.0646], ["Te", 0.0077, 0.1462, 0.9984], ["Te", 0.0086, 0.1446, 0.13], ["Mo", 0.5068, 0.8118, 0.064], ["Te", 0.1738, 0.4765, 0.9988], ["Te", 0.1746, 0.4808, 0.1298], ["Mo", 0.5081, 0.3131, 0.064], ["Te", 0.175, 0.9799, 0.9975], ["Te", 0.1743, 0.979, 0.128], ["Mo", 0.6742, 0.6457, 0.0636], ["Te", 0.342, 0.3137, 0.9982], ["Te", 0.3407, 0.3118, 0.1297], ["Mo", 0.8412, 0.9789, 0.0639], ["Te", 0.5059, 0.6441, 0.9988], ["Te", 0.5084, 0.6463, 0.1296], ["Mo", 0.674, 0.1457, 0.0646], ["Te", 0.3417, 0.8119, 0.9974], ["Te", 0.3395, 0.8119, 0.1289], ["Mo", 0.8404, 0.478, 0.063], ["Te", 0.509, 0.1468, 0.9984], ["Te", 0.5062, 0.1457, 0.1296], ["Mo", 0.0072, 0.8124, 0.0625], ["Te", 0.6737, 0.4787, 0.9977], ["Te", 0.6752, 0.4797, 0.1293], ["Mo", 0.0084, 0.312, 0.065], ["Te", 0.674, 0.9798, 0.9987], ["Te", 0.6741, 0.9781, 0.1296], ["O", 0.6592, 0.3057, 0.3863], ["Ta", 0.2556, 0.0989, 0.4481], ["Ta", 0.317, 0.6879, 0.7331], ["Si", 0.1372, 0.7507, 0.7928], ["O", 0.7963, 0.0753, 0.4093], ["Ta", 0.7191, 0.5539, 0.6806], ["Ta", 0.6745, 0.7623, 0.6071], ["O", 0.6515, 0.2593, 0.7048], ["O", 0.8773, 0.7402, 0.4871], ["O", 0.8806, 0.7118, 0.6726], ["O", 0.6393, 0.5068, 0.7405], ["Ta", 0.7007, 0.3201, 0.5481], ["Ta", 0.726, 0.2058, 0.7636], ["O", 0.1145, 0.1045, 0.2829], ["O", 0.8592, 0.328, 0.4274], ["Ta", 0.5242, 0.2357, 0.6577], ["Si", 0.7445, 0.3589, 0.4334], ["O", 0.7771, 0.4944, 0.4526], ["O", 0.4216, 0.5514, 0.4132], ["O", 0.9485, 0.1753, 0.4835], ["O", 0.8419, 0.897, 0.6131], ["O", 0.3886, 0.7332, 0.8434], ["O", 0.0965, 0.0667, 0.6086], ["O", 0.101, 0.8224, 0.309], ["Si", 0.4058, 0.657, 0.4424], ["O", 0.6766, 0.2531, 0.4804], ["O", 0.3298, 0.8385, 0.3495], ["O", 0.7295, 0.2686, 0.6133], ["O", 0.403, 0.4067, 0.5414], ["Si", 0.9621, 0.8935, 0.4815], ["O", 0.704, 0.6592, 0.5606], ["O", 0.3457, 0.1843, 0.5065], ["O", 0.8267, 0.5841, 0.8323], ["Ta", 0.9868, 0.7164, 0.2619], ["O", 0.0022, 0.5753, 0.2481], ["O", 0.1038, 0.459, 0.555], ["O", 0.8242, 0.6808, 0.2815], ["O", 0.6238, 0.7926, 0.893], ["Ta", 0.1725, 0.1773, 0.3462], ["Ta", 0.285, 0.4574, 0.5394], ["Ta", 0.5318, 0.4979, 0.7977], ["Ta", 0.5486, 0.7383, 0.8315], ["O", 0.4797, 0.7102, 0.7472], ["Si", 0.0923, 0.9591, 0.7742], ["O", 0.4179, 0.8737, 0.6068], ["Si", 0.2253, 0.7198, 0.38], ["O", 0.1724, 0.3047, 0.5843], ["O", 0.6166, 0.4147, 0.6409], ["Ta", 0.2652, 0.2394, 0.7329], ["O", 0.1391, 0.6683, 0.8389], ["O", 0.1603, 0.4812, 0.2555], ["Si", 0.5393, 0.9163, 0.4608], ["Si", 0.2091, 0.2122, 0.6143], ["O", 0.23, 0.858, 0.6675], ["O", 0.5399, 0.7877, 0.4449], ["Si", 0.4387, 0.2871, 0.5477], ["O", 0.8532, 0.2798, 0.5322], ["O", 0.9768, 0.9808, 0.7938], ["O", 0.233, 0.5646, 0.7823], ["O", 0.1628, 0.349, 0.4963], ["O", 0.9338, 0.1316, 0.5824], ["O", 0.2314, 0.6073, 0.6767], ["O", 0.2164, 0.2565, 0.6701], ["Ta", 0.743, 0.4058, 0.8314], ["Ta", 0.8441, 0.3476, 0.6652], ["O", 0.5035, 0.8025, 0.2347], ["O", 0.1473, 0.9935, 0.3788], ["O", 0.4972, 0.0826, 0.3338], ["O", 0.0703, 0.907, 0.7189], ["O", 0.044, 0.6771, 0.7456], ["O", 0.9216, 0.777, 0.3689], ["O", 0.9539, 0.9587, 0.5314], ["Si", 0.0756, 0.8447, 0.3666], ["Si", 0.5265, 0.7713, 0.2907], ["Si", 0.8759, 0.0072, 0.394], ["Si", 0.3773, 0.9111, 0.6574], ["O", 0.9997, 0.4106, 0.6358], ["O", 0.8076, 0.9842, 0.7199], ["O", 0.8065, 0.491, 0.5502], ["O", 0.5803, 0.405, 0.8354], ["O", 0.3195, 0.5846, 0.5927], ["Si", 0.4755, 0.9506, 0.3542], ["O", 0.4255, 0.8655, 0.5012], ["Ta", 0.6158, 0.89, 0.7233], ["O", 0.5158, 0.9721, 0.4116], ["O", 0.5258, 0.2244, 0.5788], ["Ta", 0.232, 0.5075, 0.313], ["O", 0.2967, 0.682, 0.4214], ["Ta", 0.9241, 0.0889, 0.7649], ["O", 0.1104, 0.8618, 0.8093], ["O", 0.6279, 0.8434, 0.66], ["Si", 0.9567, 0.0118, 0.5845], ["Ta", 0.009, 0.2764, 0.5409], ["Ta", 0.0489, 0.7547, 0.6856], ["O", 0.999, 0.1091, 0.3661], ["O", 0.6608, 0.0231, 0.4894], ["O", 0.6478, 0.8845, 0.7946], ["O", 0.1118, 0.9458, 0.4736], ["O", 0.4339, 0.8529, 0.6979], ["O", 0.2065, 0.3497, 0.3347], ["O", 0.8392, 0.4891, 0.6846], ["O", 0.1246, 0.761, 0.3976], ["O", 0.273, 0.7988, 0.7663], ["O", 0.6341, 0.2223, 0.8156], ["O", 0.3725, 0.3911, 0.7625], ["O", 0.4007, 0.6378, 0.307], ["O", 0.8342, 0.3917, 0.7801], ["O", 0.7899, 0.8947, 0.3562], ["O", 0.5497, 0.8902, 0.3246], ["Ta", 0.391, 0.761, 0.5563], ["Ta", 0.4942, 0.234, 0.3574], ["O", 0.9038, 0.942, 0.4399], ["O", 0.8612, 0.2472, 0.7121], ["O", 0.2151, 0.2075, 0.4193], ["O", 0.021, 0.8086, 0.2091], ["O", 0.6538, 0.6711, 0.8049], ["O", 0.3336, 0.2036, 0.3316], ["O", 0.6359, 0.638, 0.6553], ["Ta", 0.1451, 0.5712, 0.6118], ["O", 0.6055, 0.5697, 0.4654], ["O", 0.5548, 0.7719, 0.5669], ["Si", 0.2423, 0.6191, 0.8381], ["O", 0.0878, 0.2093, 0.748], ["O", 0.5657, 0.3284, 0.2989], ["O", 0.5862, 0.3855, 0.5239], ["O", 0.3633, 0.614, 0.4998], ["O", 0.8051, 0.3824, 0.8911], ["O", 0.2146, 0.7028, 0.5637], ["O", 0.4055, 0.2328, 0.7018], ["O", 0.3477, 0.2349, 0.6007], ["O", 0.6441, 0.608, 0.3735], ["O", 0.6219, 0.0429, 0.7357], ["Ta", 0.7365, 0.5809, 0.5053], ["O", 0.2198, 0.0976, 0.7739], ["O", 0.3908, 0.1149, 0.4138], ["O", 0.8353, 0.1526, 0.7992], ["O", 0.1591, 0.5915, 0.3465], ["O", 0.4882, 0.3734, 0.3986], ["O", 0.4531, 0.0606, 0.6581], ["O", 0.4408, 0.5491, 0.8387], ["Ta", 0.763, 0.7366, 0.3358], ["O", 0.6406, 0.742, 0.2919], ["Ta", 0.8025, 0.1743, 0.4635], ["Si", 0.5352, 0.5146, 0.4129], ["O", 0.0524, 0.6482, 0.635], ["O", 0.2008, 0.5124, 0.8796], ["H", 0.5107, 0.3318, 0.2748], ["H", 0.0273, 0.0631, 0.2738], ["H", 0.5024, 0.8798, 0.2321], ["H", 0.0563, 0.537, 0.2486], ["H", 0.8726, 0.4535, 0.9078], ["H", 0.2612, 0.484, 0.8822], ["H", 0.8043, 0.6491, 0.8274], ["H", 0.6437, 0.8661, 0.9116]]}, "structure_after_r2scan": {"lattice_angstrom": [[12.271, 0.0, 0.0], [-6.135, 10.627, 0.0], [0.0, 0.0, 27.395]], "sites_fractional": [["Mo", 0.2031, 0.6041, 0.058], ["Te", 0.8709, 0.27, 0.9922], ["Te", 0.8704, 0.27, 0.1249], ["Mo", 0.3721, 0.9353, 0.0574], ["Te", 0.0363, 0.6025, 0.9924], ["Te", 0.0373, 0.6033, 0.1241], ["Mo", 0.2043, 0.1048, 0.058], ["Te", 0.8695, 0.7687, 0.992], ["Te", 0.8698, 0.7685, 0.1239], ["Mo", 0.3724, 0.4348, 0.0591], ["Te", 0.0369, 0.1026, 0.9923], ["Te", 0.0376, 0.1019, 0.1245], ["Mo", 0.5327, 0.765, 0.0585], ["Te", 0.2045, 0.4342, 0.9945], ["Te", 0.2028, 0.4357, 0.1236], ["Mo", 0.5342, 0.2667, 0.0584], ["Te", 0.2038, 0.9361, 0.9928], ["Te", 0.2053, 0.9368, 0.1228], ["Mo", 0.7027, 0.6045, 0.0582], ["Te", 0.3706, 0.2694, 0.9923], ["Te", 0.3697, 0.2675, 0.1249], ["Mo", 0.8733, 0.9358, 0.0583], ["Te", 0.535, 0.6003, 0.9927], ["Te", 0.537, 0.6028, 0.1251], ["Mo", 0.7042, 0.1073, 0.0585], ["Te", 0.3697, 0.7677, 0.9917], ["Te", 0.3683, 0.7683, 0.1242], ["Mo", 0.872, 0.4357, 0.0583], ["Te", 0.5371, 0.1031, 0.992], ["Te", 0.5358, 0.1015, 0.1242], ["Mo", 0.0352, 0.7679, 0.058], ["Te", 0.7028, 0.4355, 0.9935], ["Te", 0.7034, 0.4359, 0.1233], ["Mo", 0.0336, 0.2659, 0.0586], ["Te", 0.7042, 0.9369, 0.9956], ["Te", 0.7033, 0.9359, 0.1229], ["O", 0.6565, 0.3204, 0.388], ["Ta", 0.2503, 0.1067, 0.4476], ["Ta", 0.2932, 0.6884, 0.7358], ["Si", 0.1167, 0.7615, 0.7909], ["O", 0.7853, 0.0781, 0.4113], ["Ta", 0.7075, 0.5547, 0.6807], ["Ta", 0.6633, 0.7659, 0.6119], ["O", 0.6463, 0.2622, 0.706], ["O", 0.8734, 0.7504, 0.4911], ["O", 0.8643, 0.7132, 0.6692], ["O", 0.6337, 0.5066, 0.7417], ["Ta", 0.6963, 0.328, 0.5501], ["Ta", 0.7126, 0.2088, 0.7673], ["O", 0.093, 0.1198, 0.2927], ["O", 0.854, 0.3377, 0.429], ["Ta", 0.5166, 0.2382, 0.6584], ["Si", 0.7409, 0.3713, 0.4353], ["O", 0.7749, 0.506, 0.4558], ["O", 0.4264, 0.5708, 0.4138], ["O", 0.9397, 0.1808, 0.4841], ["O", 0.8282, 0.9082, 0.6182], ["O", 0.3485, 0.7101, 0.8467], ["O", 0.0836, 0.0743, 0.6114], ["O", 0.1064, 0.8414, 0.3121], ["Si", 0.4066, 0.6727, 0.4436], ["O", 0.6709, 0.2643, 0.4816], ["O", 0.3326, 0.8588, 0.3531], ["O", 0.7301, 0.2785, 0.6156], ["O", 0.3936, 0.4101, 0.5404], ["Si", 0.9547, 0.9042, 0.4851], ["O", 0.6997, 0.6677, 0.5647], ["O", 0.3446, 0.1885, 0.5065], ["O", 0.838, 0.6107, 0.8171], ["Ta", 0.9897, 0.7273, 0.2659], ["O", 0.9759, 0.5686, 0.2661], ["O", 0.0862, 0.4616, 0.5578], ["O", 0.8315, 0.7177, 0.2794], ["O", 0.5871, 0.7819, 0.8934], ["Ta", 0.1739, 0.2096, 0.3507], ["Ta", 0.2786, 0.4639, 0.5385], ["Ta", 0.5301, 0.5023, 0.8005], ["Ta", 0.5142, 0.7269, 0.8337], ["O", 0.4501, 0.7038, 0.7514], ["Si", 0.0744, 0.9715, 0.7681], ["O", 0.4093, 0.874, 0.6097], ["Si", 0.2271, 0.7374, 0.3819], ["O", 0.1634, 0.3064, 0.5806], ["O", 0.6092, 0.416, 0.6404], ["Ta", 0.2563, 0.2532, 0.7314], ["O", 0.1068, 0.6745, 0.8372], ["O", 0.1622, 0.5061, 0.2547], ["Si", 0.5349, 0.9308, 0.4642], ["Si", 0.201, 0.2188, 0.6134], ["O", 0.2187, 0.8607, 0.6672], ["O", 0.5392, 0.8048, 0.4475], ["Si", 0.4321, 0.2909, 0.5478], ["O", 0.8446, 0.2865, 0.5334], ["O", 0.9653, 0.0034, 0.7847], ["O", 0.1937, 0.5619, 0.7822], ["O", 0.1527, 0.3655, 0.495], ["O", 0.9231, 0.1416, 0.5844], ["O", 0.2214, 0.6142, 0.6765], ["O", 0.2178, 0.2765, 0.6673], ["Ta", 0.7646, 0.4352, 0.8287], ["Ta", 0.8364, 0.3481, 0.6698], ["O", 0.5112, 0.8363, 0.2384], ["O", 0.1435, 0.0042, 0.3851], ["O", 0.4986, 0.1021, 0.336], ["O", 0.0528, 0.9139, 0.7134], ["O", 0.0314, 0.6871, 0.7418], ["O", 0.9223, 0.7857, 0.3713], ["O", 0.9356, 0.9632, 0.535], ["Si", 0.076, 0.8575, 0.3693], ["Si", 0.531, 0.7999, 0.2934], ["Si", 0.8808, 0.0254, 0.3972], ["Si", 0.3664, 0.9133, 0.6591], ["O", 0.9948, 0.4168, 0.643], ["O", 0.7822, 0.9856, 0.7229], ["O", 0.8014, 0.4987, 0.5525], ["O", 0.6012, 0.4323, 0.8401], ["O", 0.3074, 0.5845, 0.5926], ["Si", 0.4774, 0.9718, 0.3579], ["O", 0.4201, 0.8754, 0.5044], ["Ta", 0.5943, 0.8912, 0.7284], ["O", 0.5144, 0.9925, 0.4161], ["O", 0.5202, 0.2281, 0.5804], ["Ta", 0.235, 0.5342, 0.3115], ["O", 0.2969, 0.6965, 0.4231], ["Ta", 0.9117, 0.1157, 0.7577], ["O", 0.0888, 0.8736, 0.8045], ["O", 0.6065, 0.8321, 0.6663], ["Si", 0.9424, 0.0198, 0.5877], ["Ta", 0.0001, 0.2827, 0.5407], ["Ta", 0.0348, 0.7622, 0.682], ["O", 0.0086, 0.1448, 0.38], ["O", 0.655, 0.0364, 0.4939], ["O", 0.6131, 0.8796, 0.7982], ["O", 0.1046, 0.9614, 0.4794], ["O", 0.4174, 0.856, 0.7021], ["O", 0.211, 0.3773, 0.3361], ["O", 0.8314, 0.4928, 0.6835], ["O", 0.1269, 0.777, 0.4016], ["O", 0.2561, 0.8053, 0.7688], ["O", 0.6419, 0.2462, 0.8198], ["O", 0.3719, 0.3956, 0.7637], ["O", 0.4026, 0.6671, 0.3067], ["O", 0.832, 0.398, 0.7741], ["O", 0.8209, 0.929, 0.3518], ["O", 0.5559, 0.9138, 0.3307], ["Ta", 0.3828, 0.7647, 0.5577], ["Ta", 0.4911, 0.2515, 0.3587], ["O", 0.8931, 0.9471, 0.4425], ["O", 0.8524, 0.2348, 0.715], ["O", 0.2232, 0.2283, 0.4233], ["O", 0.0449, 0.7967, 0.2093], ["O", 0.6339, 0.6771, 0.8021], ["O", 0.3261, 0.2182, 0.3346], ["O", 0.617, 0.6317, 0.6569], ["Ta", 0.1335, 0.5755, 0.6128], ["O", 0.6046, 0.5825, 0.4679], ["O", 0.5458, 0.7745, 0.5707], ["Si", 0.1987, 0.6118, 0.8388], ["O", 0.086, 0.2299, 0.7445], ["O", 0.5582, 0.3423, 0.2997], ["O", 0.5814, 0.3943, 0.5273], ["O", 0.3615, 0.6246, 0.5006], ["O", 0.8554, 0.4311, 0.8819], ["O", 0.2079, 0.7072, 0.5641], ["O", 0.3975, 0.2392, 0.6995], ["O", 0.337, 0.2363, 0.5991], ["O", 0.6521, 0.6322, 0.376], ["O", 0.6027, 0.0474, 0.7403], ["Ta", 0.7333, 0.592, 0.5084], ["O", 0.208, 0.1046, 0.7675], ["O", 0.3907, 0.1314, 0.414], ["O", 0.8237, 0.1585, 0.8022], ["O", 0.1603, 0.6129, 0.3471], ["O", 0.492, 0.3947, 0.3984], ["O", 0.4451, 0.0631, 0.6595], ["O", 0.4284, 0.5413, 0.841], ["Ta", 0.77, 0.7598, 0.3359], ["O", 0.6427, 0.7677, 0.297], ["Ta", 0.7941, 0.1818, 0.4637], ["Si", 0.5413, 0.5362, 0.4133], ["O", 0.0388, 0.6525, 0.6322], ["O", 0.13, 0.5011, 0.8786], ["H", 0.5129, 0.3405, 0.2708], ["H", 0.003, 0.0739, 0.2891], ["H", 0.5528, 0.9246, 0.2307], ["H", 0.0314, 0.5372, 0.2554], ["H", 0.9448, 0.472, 0.8895], ["H", 0.18, 0.474, 0.896], ["H", 0.8022, 0.6653, 0.8157], ["H", 0.6386, 0.8488, 0.9167]]}, "definitions": "The barrier for holes is the channel's valence edge less the insulator's, and that for electrons is the insulator's conduction edge less the channel's. By our own rule, the glass's valence edge passes over one filled level for every 20 anions, which in oxides usually puts it 0.2 to 0.7 eV under the highest, and with nitrogen can put it further. Its conduction edge passes over up to as many empty levels that are spread over fewer than ten atoms.", "run_times": ["r²SCAN and HSE06 on the channel in our DFT code, 2 runs (3 to 12 atoms): 17 to 235 s each on 16 vCPUs (AMD EPYC, Intel Xeon).", "melt, quench and vibrations of the glass with PET-MAD, 6 runs (99 atoms): 1,942 to 2,043 s each on 4 vCPUs (AMD EPYC).", "r²SCAN relaxation of the glass in our DFT code, 6 runs (99 atoms): 217 to 488 s each on 16 vCPUs (AMD EPYC, Intel Xeon).", "levels of the glass in our DFT code, once with HSE06 and twice with dielectric-dependent PBE0, 6 runs (99 atoms): 219 to 528 s each on 16 vCPUs (AMD EPYC, Intel Xeon).", "melt and quench of the film with PET-MAD, 16 runs (154 atoms): 1,973 to 4,379 s each on 4 vCPUs (AMD EPYC).", "relaxation of the sheet on the film with PET-MAD and D3, 16 runs (190 atoms): 399 to 1,083 s each on 4 vCPUs (AMD EPYC).", "r²SCAN+rVV10 relaxation of the stack in our DFT code, 16 runs (190 atoms): 108 to 1,097 s each on 16 vCPUs (AMD EPYC, Intel Xeon)."]}